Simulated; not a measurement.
{"formula": "C14H8Mn2N2O10", "space_group": "P2_1/c", "property": "band gap", "method": {"name": "HSE06, without phonons or spin–orbit coupling", "program": "dft", "known_error": "In our tests on eight chalcogenides of divalent manganese, HSE06 missed the measured gap by 0.3 eV on average, and was about 1 eV too narrow in the one oxide."}, "notes": ["Excitations within a partly filled d shell can absorb light far below this gap.", "Coordinates of k are in the reciprocal axes of the conventional cell.", "The remaining notes are on the crystal's structure and ground state.", "r²SCAN+rVV10 can choose the wrong magnetic order, or give one to a crystal that really has none."], "values": {"band_gap_eV": 2.66, "gap_type": "indirect", "valence_top_at": "zone-boundary point k = (0.5, 0, 0)", "conduction_bottom_at": "zone-boundary point k = (0, 0.5, 0)", "least_direct_gap_eV": 2.71, "least_direct_gap_at": "zone-boundary point k = (0, 0.5, 0)"}, "structure": {"cell": {"a": 11.288, "b": 5.271, "c": 14.811, "beta": 122.63}, "sites": [["N", "4e", 0.2103, 0.1668, 0.244], ["H", "4e", 0.1326, 0.2451, 0.4691], ["H", "4e", 0.2162, 0.0225, 0.5599], ["H", "4e", 0.363, 0.1576, 0.9995], ["H", "4e", 0.4716, 0.7537, 0.8548], ["Mn", "4e", 0.015, 0.2343, 0.5902], ["C", "4e", 0.1277, 0.0155, 0.811], ["C", "4e", 0.2366, 0.2095, 0.8312], ["C", "4e", 0.2447, 0.6727, 0.6539], ["C", "4e", 0.2935, 0.5257, 0.7552], ["C", "4e", 0.3495, 0.2325, 0.4329], ["C", "4e", 0.4095, 0.5961, 0.8537], ["C", "4e", 0.44, 0.0347, 0.4462], ["O", "4e", 0.0434, 0.5503, 0.2162], ["O", "4e", 0.1224, 0.101, 0.5057], ["O", "4e", 0.1234, 0.6112, 0.5757], ["O", "4e", 0.1307, 0.5572, 0.3936], ["O", "4e", 0.322, 0.6561, 0.1551]], "relaxed_in": "r²SCAN+rVV10", "starting_structure": "a measured one from the Crystallography Open Database"}, "ground_state": {"method": "r²SCAN+rVV10", "program": "dft", "energy_above_hull_meV_per_atom": 167, "band_gap_eV": 1.06, "magnetic_order": "antiferromagnetic"}, "run_times": {"this_property": ["HSE06 single point with band energies (72 atoms, 12 k-points, bands at 6 k-points, spin-polarised): 90 s on 32 vCPUs (AMD EPYC)."]}}